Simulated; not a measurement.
{"material": "amorphous Hf₇₅Ta₂₀La₅ oxide", "nominal_atomic_percent": {"Hf": 24.39, "La": 1.63, "O": 67.48, "Ta": 6.5}, "how_its_cells_were_made": "The learned potential PET-MAD-S 1.6 cooled 6 melts of about 98 atoms (starting temperature 4200 to 4400 K) at 93 to 98 K/ps, with its pressure corrected to DFT's, to 45% of their starting temperature, and then to 300 K in a few ps. VASP, in r²SCAN+rVV10 without spin, then relaxed each glass's atoms and volume at 0 K. Springs kept the hot anions from pairing. So fast a quench leaves more disorder than a real glass has, and the composition may really crystallise or unmix.", "cell": "Number 4 of 6. One cell's values scatter about the glass's.", "atoms_in_the_cell": {"Hf": 24, "La": 1, "O": 67, "Ta": 7}, "structure": {"method": "A learned potential's quench, last relaxed in r²SCAN+rVV10 by our DFT code.", "cubic_cell_side_angstrom": 10.679, "positions_angstrom": {"Hf": [[5.74, 3.12, 10.19], [10.21, 9.71, 2.36], [0.65, 5.51, 5.8], [0.41, 5.71, 9.23], [3.04, 3.84, 7.46], [2.71, 3.92, 0.29], [5.56, 6.37, 9.07], [2.96, 7.67, 7.43], [0.82, 1.92, 5.82], [8.54, 4.48, 0.32], [5.28, 8.87, 2.52], [8.03, 7.87, 0.84], [6.61, 9.2, 6.33], [6.12, 4.02, 6.22], [10.26, 0.9, 10.33], [8.27, 5.1, 3.64], [10.27, 2.56, 2.47], [8.83, 2.97, 7.57], [5.05, 6.86, 4.96], [5.53, 5.51, 1.49], [0.28, 6.42, 1.94], [0.04, 9.01, 7.51], [2.41, 0.54, 8.8], [5.51, 1.37, 7.59]], "La": [[2.85, 0.77, 1.56]], "O": [[1.88, 4.28, 9.14], [3.71, 7.36, 9.36], [3.29, 8.03, 5.29], [4.46, 0.1, 8.92], [6.66, 2.9, 8.29], [7.36, 9.0, 10.01], [9.49, 1.69, 5.98], [0.99, 7.89, 6.06], [0.91, 2.63, 3.98], [0.9, 8.28, 1.25], [6.59, 3.74, 1.31], [2.58, 0.69, 5.19], [7.82, 10.23, 5.17], [7.88, 4.76, 6.87], [0.41, 10.38, 6.0], [1.49, 3.48, 1.8], [6.72, 10.45, 7.97], [8.64, 3.14, 3.77], [2.17, 5.8, 7.2], [4.5, 4.94, 10.36], [3.61, 4.84, 2.06], [6.93, 4.88, 9.83], [10.23, 6.35, 7.48], [6.44, 4.9, 4.48], [4.06, 2.48, 0.61], [9.47, 9.83, 0.53], [1.25, 9.49, 3.49], [1.62, 5.99, 0.36], [2.1, 3.83, 5.61], [8.81, 8.6, 7.02], [3.6, 8.02, 1.49], [5.13, 0.08, 6.04], [9.54, 7.72, 2.53], [9.32, 0.72, 3.25], [5.62, 8.78, 4.54], [0.48, 0.78, 1.64], [6.68, 1.32, 10.37], [2.43, 9.6, 7.37], [9.59, 4.31, 9.22], [6.02, 7.11, 0.3], [4.09, 10.41, 3.33], [7.04, 7.15, 5.65], [9.78, 4.69, 2.17], [4.16, 2.6, 8.71], [1.18, 5.63, 3.7], [5.02, 10.13, 0.86], [7.17, 2.27, 6.14], [1.15, 7.73, 8.93], [6.27, 1.44, 3.87], [9.67, 6.35, 0.12], [7.36, 6.92, 8.37], [4.56, 2.63, 6.1], [5.31, 6.86, 2.99], [7.61, 5.97, 1.87], [0.44, 10.48, 8.82], [10.57, 3.81, 6.65], [4.87, 5.04, 7.46], [9.36, 2.59, 0.65], [2.49, 9.85, 10.41], [9.19, 1.58, 8.84], [5.03, 7.72, 7.18], [3.82, 5.25, 4.62], [7.22, 9.0, 2.17], [1.99, 2.0, 7.45], [3.6, 2.48, 3.48], [1.57, 1.73, 10.21], [9.42, 5.96, 5.03]], "Ta": [[2.43, 8.02, 0.1], [1.99, 9.51, 5.17], [6.07, 10.32, 10.0], [2.61, 4.15, 3.61], [8.4, 6.66, 6.88], [4.51, 1.15, 4.53], [8.08, 1.29, 4.63]]}}, "density": {"method": "The volume that VASP's r²SCAN+rVV10 gave after the learned potential's quench.", "known_error": "It was 4% from the measured density (root mean square) in 45 oxide glasses and dense films.", "g_per_cm3": 9.22}, "thermal_conductivity": {"method": "Calculated by the harmonic theory of Allen and Feldman, in r²SCAN+rVV10 without spin, by our plane-wave PAW DFT code. That relaxed the cell's atoms again at its volume, to 0.003 eV/Å, and found its force constants by perturbation theory, at 500 eV and Γ. They were interpolated to 4×4×4 wavevectors, with the long-ranged forces of the Born charges. A mode's diffusivity sums its couplings to the others by the heat flux, and we gave that sum's delta function a Gaussian's standard deviation of 1.1 meV, which is four spacings of the lower half of the modes. The modes have Bose–Einstein statistics, and the structure is frozen at every temperature. Anharmonicity, the long free paths of sound waves, any electrons' heat and a film's interfaces are left out.", "known_error": "It usually reads low, and it failed its check on films. For about 55 bulk oxide glasses at room temperature, it gave a median 0.8 of the measured value, and 0.65 to 1.1 for eight in ten. About a quarter of those were measured as diffusivities, which we multiplied by our own heat capacities. For 19 oxide and nitride films the median was 0.8 too, but that range was 0.5 to 1.6, and it predicted the changes between one laboratory's films no better than assuming none. In–Zn and In–Ga–Zn oxides read 0.45 to 0.75, and no oxide of Hf or Zr could be checked. Other temperatures are nearly unchecked, and the cold values can be much lower still, as Si₃N₄'s was at 100 K.", "at_300_k_w_per_m_k": 0.847, "along_x_y_and_z_at_300_k_w_per_m_k": [0.877, 0.841, 0.824], "by_temperature_w_per_m_k": {"100 K": 0.412, "150 K": 0.572, "200 K": 0.693, "250 K": 0.783, "300 K": 0.847, "400 K": 0.929, "500 K": 0.974, "600 K": 1.0}}, "dielectric_response": {"method": "Perturbation theory in r²SCAN+rVV10 by our DFT code, on a shifted 2×2×2 mesh, with the ions' part from the harmonic modes at Γ. One soft mode can dominate that part in a cell.", "known_error": "These weren't themselves checked against measurements. In 356 oxide cells both constants were a median 2% above those of a method in VASP, whose static constant erred by about 25% against measured oxides. That one was 1.6 to 1.8 times too high for five of nine films with much La or Zr, and only 0.4 to 0.6 of the four highest measured constants, those of Nb₂O₅, SrTa₂O₆, LaLuO₃ and a bismuth borate.", "electronic_dielectric_constant": 4.52, "static_dielectric_constant": 21.2, "mean_born_charges_e": {"Hf": 5.09, "La": 4.34, "O": -2.53, "Ta": 6.16}}, "run_times": ["r²SCAN+rVV10 relaxation, perturbation theory with a field and Allen–Feldman sums in our DFT code (99 atoms): 846 s on 16 vCPUs (AMD EPYC)."]}